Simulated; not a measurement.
{"formula": "SrZn2WN4", "space_group": "I-42m", "property": "effective masses", "method": {"name": "r²SCAN without spin–orbit coupling or phonons, as the bare bands' conductivity masses, averaged over each edge's carriers at 300 K", "program": "The DFT code and BoltzTraP2 26.3.1", "known_error": "In our tests against HSE06 with spin–orbit coupling, r²SCAN's mean masses were 8% off for the electrons of 12 semiconductors and 13% off for the holes of nine, which were mostly too light."}, "notes": ["A carrier's mass is the harmonic mean over directions.", "The distance to the next band is the least at one k-point, among the states within 0.1 eV of the edge.", "Coordinates of k are in the reciprocal axes of the conventional cell.", "The remaining notes are on the crystal's structure and ground state.", "The gap in r²SCAN is typically 20 to 30% too narrow, by our tests."], "values": {"electron_mass_mₑ": 0.72, "electron_masses_by_direction_mₑ": {"in the ab plane": 1.2, "along c": 0.41}, "electron_density_of_states_mass_mₑ": 0.79, "effective_density_of_conduction_states_at_300_K_per_cm3": 1.8e+19, "conduction_bottom_at": "zone-boundary point k = (0, 0, 1)", "distance_to_the_next_conduction_band_eV": 0.98, "hole_mass_mₑ": 1.1, "hole_masses_by_direction_mₑ": {"in the ab plane": 0.82, "along c": 5.1}, "hole_density_of_states_mass_mₑ": 2.3, "effective_density_of_valence_states_at_300_K_per_cm3": 8.7e+19, "valence_top_at": "zone-boundary point k = (0.5, 0.5, 0)", "distance_to_the_next_valence_band_eV": 0.12}, "structure": {"cell": {"a": 5.345, "c": 7.589}, "sites": [["Sr", "2a", 0, 0, 0], ["Zn", "4d", 0, 0.5, 0.25], ["W", "2b", 0, 0, 0.5], ["N", "8i", 0.1998, 0.1998, 0.3548]], "relaxed_in": "r²SCAN", "starting_structure": "a calculated one from the Alexandria database"}, "ground_state": {"method": "r²SCAN", "program": "dft", "energy_above_hull_meV_per_atom": 65, "magnetic_order": "none"}, "run_times": {"this_property": ["r²SCAN single point with band energies, 4 runs (8 atoms, 75 k-points): from 9 s (bands at 34 k-points) to 23 s (bands at 253 k-points) on 4 vCPUs (AMD EPYC), summing to 65 s.", "r²SCAN single point with band energies, 2 runs (8 atoms, 75 k-points, bands at 320 k-points): 10 to 11 s each on 16 vCPUs (AMD EPYC).", "BoltzTraP2, band interpolation and Boltzmann transport (8 atoms, 4 bands, 569 irreducible k-points): 35 s on 4 vCPUs (AMD EPYC).", "Together these used 12 vCPU-minutes."]}}